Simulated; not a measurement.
{"formula": "Ca2InTaO6", "space_group": "P2_1/c", "property": "band gap under pressure", "method": {"name": "r²SCAN, from cells of slightly less and more volume with the shape and atoms relaxed, at 0 K", "program": "dft", "known_error": "In our tests of r²SCAN on nine mostly stiff crystals without moments, the gap's dE/d ln V was on average 1.0 eV from the measured one and its dE/dP 7 meV per GPa, though a soft crystal's error per GPa can be many times that."}, "notes": ["The slopes leave out spin–orbit coupling, which can change them.", "The remaining notes are on the crystal's structure and ground state.", "In a wide-gap oxide of Ti, V, Nb, Ta, Mo or W, the gap in r²SCAN is typically 0 to 15% below the measured edge of absorption, by our tests."], "values": {"gap_slope_with_pressure_meV_per_GPa": 31.0, "gap_slope_with_log_volume_eV": -5.1, "least_direct_gap_slope_with_log_volume_eV": -5.29, "hydrostatic_bulk_modulus_GPa": 165}, "structure": {"cell": {"a": 5.514, "b": 5.718, "c": 9.634, "beta": 124.73}, "sites": [["Ca", "4e", 0.2329, 0.0544, 0.7472], ["In", "2a", 0, 0, 0], ["Ta", "2d", 0.5, 0, 0.5], ["O", "4e", 0.157, 0.1898, 0.4488], ["O", "4e", 0.2549, 0.7126, 0.4404], ["O", "4e", 0.3667, 0.0405, 0.2611]], "relaxed_in": "r²SCAN", "starting_structure": "a calculated one from the Materials Project"}, "ground_state": {"method": "r²SCAN", "program": "dft", "energy_above_hull_meV_per_atom": 0, "band_gap_eV": 4.61, "band_gap_with_spin_orbit_eV": 4.59, "magnetic_order": "none"}, "notes_on_the_results": {"notes": ["With 2% less and more volume (steps of 0.02 in ln V), and the shape and atoms relaxed, the pressure changes by +3.43 and −3.15 GPa, which is a bulk modulus of 165 GPa. Each 1% of volume changes a by 0.36%, b by 0.27% and c by 0.38%, and the angles too.", "The r²SCAN gap changes by +99 meV when squeezed and by −105 meV when stretched, so dE/d ln V is −5.10 eV and dE/dP is 31.0 meV per GPa.", "The least direct gap changes by +103 meV when squeezed and by −109 meV when stretched, so its dE/d ln V is −5.29 eV and its dE/dP is 32.1 meV per GPa."]}, "run_times": {"this_property": ["r²SCAN relaxation in a fixed cell, 7 runs (20 atoms, 150 k-points): from 16 s (2 steps) to 32 s (4 steps) on 16 vCPUs, summing to 2.6 min.", "r²SCAN single point with band energies, 3 runs (20 atoms, 36 k-points, bands at 60 k-points): 11 s each on 16 vCPUs (AMD EPYC), summing to 33 s.", "Together these used 50 vCPU-minutes."]}}